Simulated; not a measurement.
{"formula": "YRh", "space_group": "Pm-3m", "property": "relaxed structure and ground state", "method": {"name": "LAK", "program": "VASP 6.6.1", "in_general": "The crystal is relaxed with density functional theory in VASP, a plane-wave PAW code, using LAK, a meta-GGA functional, with spin. DFT starts from a learned potential's guess (PET-MAD or PET-OMat) where that lies near the starting structure, and from the starting structure too where the guess goes far. A few collinear magnetic orders are tried wherever a moment survives, and the relaxation keeps the starting symmetry unless such an order lowers it. All this is at 0 K, for perfectly ordered crystals, without zero-point energy, spin–orbit coupling, a Hubbard U or long-range dispersion forces. VASP gives the energies, forces and stresses, and our own optimiser moves the atoms and the cell, with the stress corrected for the finite cutoff."}, "values": {"volume_Å3_per_atom": 21.01, "density_g_per_cm3": 7.58, "formation_energy_eV_per_atom": -0.86, "band_gap_eV": 0.0, "magnetic_order": "none"}, "structure": {"cell": {"a": 3.477}, "sites": [["Y", "1a", 0, 0, 0], ["Rh", "1b", 0.5, 0.5, 0.5]], "relaxed_in": "LAK", "starting_structure": "a measured one from the Crystallography Open Database", "before_relaxation": {"space_group": "Pm-3m", "cell": {"a": 3.407}, "sites": [["Y", "1a", 0, 0, 0], ["Rh", "1b", 0.5, 0.5, 0.5]]}}, "measured": ["Measured at an unlisted temperature: a = 3.407 Å (Dwight et al., Acta Crystallographica 18, 835, 1965; COD 2310893). The relaxed volume is 6.3% larger."], "notes_on_the_results": {"notes": ["Relaxed YRh: space group Pm-3m, 2 atoms in the primitive cell, 21.01 Å³ per atom, 7.58 g/cm³", "Neighbours: Y has 8 Rh at 3.01 Å and 6 Y at 3.48 Å. Rh has 8 Y at 3.01 Å and 6 Rh at 3.48 Å.", "Formation energy: −0.860 eV per atom, from hcp Y (space group P6_3/mmc, ferromagnetic in LAK, unlike the real metal) and fcc Rh (space group Fm-3m).", "Magnetism: no moments. No lower state came from starting with parallel spins. The first, coarse run had moments, which died in the relaxation.", "Band gap (LAK): none, so it is a metal. The density of states at the Fermi level, averaged over about 0.1 eV, is 0.41 per eV per atom."]}, "run_times": {"this_calculation": ["VASP, LAK single point, 3 runs (2 atoms, light settings): from 42 s (108 k-points, spin-polarised) to 85 s (11×11×11 k-mesh, spin-polarised) on 4 vCPUs (AMD EPYC), summing to 3.0 min.", "The learned potential PET-OMat, finite-difference Hessian to precondition DFT's relaxation, 3 runs (2 atoms): 9 to 11 s each on 4 vCPUs (Intel Xeon), summing to 29 s.", "VASP, LAK relaxation, 3 runs (2 atoms): from 7.8 min (1,372 k-points, spin-polarised, 4 steps) to 9.2 min (2,916 k-points, 7 steps) on 4 vCPUs (AMD EPYC), summing to 26 min.", "VASP, LAK single point with band energies (2 atoms, 11×11×11 k-mesh, bands at 118 k-points): 93 s on 4 vCPUs (AMD EPYC).", "Together these used 2.1 vCPU-hours."]}}